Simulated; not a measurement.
{"formula": "Mg15Cr", "space_group": "P-6m2", "property": "magnetic ground state among collinear orders", "method": {"name": "r²SCAN", "program": "dft", "known_error": "On metals of V to Ni other than oxides and halides in our tests, it told rightly whether a magnet has a net moment or is an antiferromagnet in 82 of 96, made strong magnets' net moments 14% too large on average, and gave moments to 13 of 22 that have no magnetic order. Its competing phases and elements may have used any of our builds. Put on one zero, their energies agreed within 0.13 meV per atom in nine of ten, but about one magnetic run in fifty ended in another state."}, "notes": ["The moments are spins alone, and a site's is that within a sphere whose radius is about 0.4 of its atom's shortest bond.", "A label such as Mg4 counts that element's sites, in the structure's order.", "r²SCAN puts the magnetic metals Cr, Fe and Co too low in energy beside many of their compounds, so one that has been made can seem unstable, most of all where that element is among its competing phases.", "Plain r²SCAN's moments in the antiferromagnetic metals that we tested were about right where the measured ones are large, but 1 to 2 μB too high where those are about 2 μB or less. Plain r²SCAN also gives moments, small or large, to many metals that have no magnetic order."], "caution": "Some of these results are doubtful; see the notes after them.", "values": {"magnetic_order": "antiferromagnetic", "kind_of_order_is_decided_in_this_method": true, "net_moment_μB_per_formula_unit": 0.0, "site_moments_μB": {"Mg4": 0.0, "Cr": [4.11, -4.11]}, "list_of_orders": [{"order": "the ground state's order (spins opposed in 2/3 of the Cr–Cr pairs at 6.34 Å and all at 10.14 Å)", "energy_meV_per_magnetic_atom": -39}, {"order": "spins opposed in 2/3 of the Cr–Cr pairs at 6.34 Å and none at 10.14 Å", "energy_meV_per_magnetic_atom": -33}, {"order": "parallel spins", "energy_meV_per_magnetic_atom": 0}, {"order": "spins opposed in none of the Cr–Cr pairs at 6.34 Å and all at 10.14 Å", "energy_meV_per_magnetic_atom": 56}]}, "structure": {"cell": {"a": 6.317, "c": 10.209}, "sites": [["Mg", "1a", 0, 0, 0], ["Mg", "2h", "1/3", "2/3", 0.2482], ["Mg", "3j", 0.5007, 0.4993, 0], ["Mg", "3k", 0.4993, 0.5007, 0.5], ["Mg", "6n", 0.8353, 0.1647, 0.2546], ["Cr", "1b", 0, 0, 0.5]], "relaxed_in": "r²SCAN", "starting_structure": "a calculated one from the Alexandria database"}, "ground_state": {"method": "r²SCAN", "program": "dft", "energy_above_hull_meV_per_atom": 34}, "notes_on_the_results": {"notes": ["By their coarse meshes of k-points, the list's energies can be several meV off.", "Spins are opposed in 2/3 of the Cr–Cr pairs at 6.32 Å. The spins form alternating (101) layers, 4.8 Å apart. With its spins parallel, the net moment is 4.33 μB per formula unit, which counts the spin outside the spheres too.", "This is the lowest state found from four collinear starts. The list's distances and energies, per Cr, are from rougher runs with fewer k-points, on the structure relaxed from parallel spins. With the two compared states relaxed and with the full k-points, this state lies 51 meV per Cr below parallel spins.", "By our own fit to the orders' energies, the Cr–Cr pairs at 6.34 Å favour opposed spins, yet this order has 1/3 of them parallel. So a non-collinear order, which this search leaves out, is likely to be lower.", "In its magnetic order, a distortion strains the crystal by up to 0.2%, which is averaged out in the structure that is given."]}}